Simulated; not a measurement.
{"formula": "Na3Sr3TcO8", "space_group": "R-3m", "property": "effective masses", "method": {"name": "r²SCAN without spin–orbit coupling or phonons, as the bare bands' conductivity masses, averaged over each edge's carriers at 300 K", "program": "The DFT code and BoltzTraP2 26.3.1"}, "notes": ["A carrier's mass is the harmonic mean over directions.", "The distance to the next band is the least at one k-point, among the states within 0.1 eV of the edge."], "caution": "Some of these results are doubtful; see the notes after them.", "structure": {"cell": {"a": 7.007, "c": 16.431}, "sites": [["Na", "9d", 0.5, 0, 0.5], ["Sr", "9e", 0.5, 0, 0], ["Tc", "3a", 0, 0, 0], ["O", "6c", 0, 0, 0.2539], ["O", "18h", 0.1283, 0.8717, 0.0656]], "relaxed_in": "r²SCAN", "starting_structure": "a calculated one from the Alexandria database"}, "values": {"electron_mass_mₑ": 3.4, "electron_masses_by_direction_mₑ": {"in the ab plane": 2.5, "along c": 13}, "electron_density_of_states_mass_mₑ": 11, "effective_density_of_conduction_states_at_300_K_per_cm3": 8.8e+20, "conduction_bottom_at": "Γ", "distance_to_the_next_conduction_band_eV": 0.0, "hole_mass_mₑ": 3.2, "hole_masses_by_direction_mₑ": {"in the ab plane": 2.4, "along c": 11}, "hole_density_of_states_mass_mₑ": 5.6, "effective_density_of_valence_states_at_300_K_per_cm3": 3.3e+20, "valence_top_at": "Γ", "distance_to_the_next_valence_band_eV": 0.0}, "ground_state": {"method": "r²SCAN", "program": "dft", "energy_above_hull_meV_per_atom": 81, "magnetic_order": "none"}, "notes_on_the_results": {"notes": ["Two bands meet at the conduction bottom, to within 5 meV.", "Two bands meet at the valence top, to within 5 meV.", "The gap of these bands, 1.00 eV, is well under HSE06's with spin–orbit coupling, 1.73, so their edges may be other states than the real ones, or have other shapes.", "The remaining notes are on the crystal's structure and ground state.", "At its size, the gap in r²SCAN is typically 20 to 40% too narrow, by our tests, and can be under half the real one."], "on_the_method": {"known_error": "We have no test on bands as narrow as its electrons' and holes', whose masses depend strongly on the functional, and whose real carriers often hop as small polarons."}}, "run_times": {"this_property": ["r²SCAN single point with band energies, 2 runs (15 atoms, 98 k-points): 15 s (bands at 32 k-points) and 15 s (bands at 28 k-points) on 4 vCPUs (Intel Xeon).", "r²SCAN single point with band energies, 4 runs (15 atoms, 98 k-points): from 15 s (bands at 189 k-points) to 28 s (bands at 320 k-points) on 16 vCPUs (Intel Xeon), summing to 87 s.", "BoltzTraP2, band interpolation and Boltzmann transport (15 atoms, 6 bands, 480 irreducible k-points): 12 s on 4 vCPUs (AMD EPYC).", "Together these used 26 vCPU-minutes."]}}